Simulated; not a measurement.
{"formula": "NbRh", "space_group": "P4/mmm", "property": "orbital make-up of the electronic states", "method": {"name": "r²SCAN, with Löwdin's projections of the states", "program": "our DFT code", "known_error": "In our tests on 61 crystals, our DFT code and VASP agreed within 0.05 eV on a centre and 1 point on a share nine times in ten, but another choice of orbitals often changes a share by 10 to 60% of itself, and typically moves a centre by 0.1 eV, or by 0.3 for an early metal's d and 0.7 for a metal's p."}, "notes": ["Our DFT code projects the states on free atoms' orbitals, made orthogonal by Löwdin's method, and our own script averages over energy, so counts and shares are approximate.", "A shell's centre is the mean energy of the middle 80% of its filled states, over all its element's atoms, and its marks are the means around their 10% and 90% points. Its count includes its share of the bonds, so a formally empty shell has one too.", "Energies are from the Fermi level, and states are counted down to −12 eV, or −17 for Nb 4d. A shell may have gaps between its marks, so its centre is a mean and needn't be a level. Weight in a distant band can pull a mark far out, and the centre too.", "Densities of states are of both spins, and are converged to about 5%, except beside narrow peaks and in dips. Those at the Fermi level are averaged over about 0.1 eV, so beside a steep edge they take in its tail.", "The rest of the states lies in shells that aren't named, such as most elements' outer s, or in no orbital, as between the atoms. Most metals' empty p shells aren't projected on, so their neighbours' counts and shares take in part of that weight."], "values": {"filled_shells": {"Nb 4d": {"electrons_per_atom": 4.1, "centre_eV": -2.46, "lower_mark_eV": -4.8, "upper_mark_eV": -0.4}, "Rh 4d": {"electrons_per_atom": 8.2, "centre_eV": -2.98, "lower_mark_eV": -4.7, "upper_mark_eV": -1.1}}, "states_at_the_fermi_level_per_eV_per_atom": 0.79, "mean_states_per_eV_per_atom_in_ranges_from_the_fermi_level": {"−1.5 to 0 eV": 1.04, "−0.3 to 0 eV": 0.82, "0 to 0.3 eV": 0.79, "0 to 1.5 eV": 0.68}, "shares_at_the_fermi_level_percent": {"Nb 4d": 61, "Rh 4d": 27, "the rest": 12}, "states_at_the_fermi_level_per_eV_per_atom_of_its_element": {"Nb 4d": 0.96, "Rh 4d": 0.42}}, "structure": {"cell": {"a": 2.849, "c": 3.851}, "sites": [["Nb", "1a", 0, 0, 0], ["Rh", "1d", 0.5, 0.5, 0.5]], "relaxed_in": "r²SCAN", "starting_structure": "a measured one from the Crystallography Open Database"}, "ground_state": {"method": "r²SCAN", "program": "our DFT code", "energy_above_hull_meV_per_atom": 0, "magnetic_order": "none"}, "notes_on_the_results": {"notes": ["Within 1.5 eV of the Fermi level the density of states, per eV and atom and averaged over about 0.1 eV, is highest (1.37) at −0.80 eV. Within 1.5 eV of the Fermi level it is lowest (0.54) at +1.25 eV."]}, "run_times": {"this_property": ["Our DFT code, r²SCAN single point with density of states (2 atoms, 1,296 k-points, 8,993-point k-mesh for the density of states): 10 s on 4 vCPUs (Intel Xeon)."]}}